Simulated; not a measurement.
{"formula": "Ba3In2I8", "space_group": "C2/m", "property": "electric field gradients and quadrupole couplings", "method": {"name": "r²SCAN+rVV10", "program": "dft", "known_error": "In our tests on 74 crystals, 83 quadrupole couplings of various elements lay typically 10% from the measured ones, and within 25% four times in five, though small ones can be far off."}, "notes": ["The gradients are for atoms at rest. Vzz is the tensor's principal value of largest size. A coupling is the size of eQVzz/h, for the isotope's tabulated quadrupole moment Q (Stone, IAEA, INDC(NDS)-0833, 2021). A site's number counts its element's sites in the structure's order.", "Spin–orbit coupling is left out, which can move the gradients at and beside In and I. In our tests it moved some heavy elements' by next to nothing, and Bi's in Bi₂Se₃ by over half.", "The remaining notes are on the crystal's structure and ground state.", "The gap of a halide in r²SCAN+rVV10 is typically 25 to 35% too narrow, by our tests."], "caution": "Some of these results are doubtful; see the notes after them.", "values": {"sites": {"Ba1": {"Vzz_1e21_V_per_m2": 2.77, "asymmetry": 0.34, "isotope": "137Ba", "quadrupole_coupling_size_MHz": 15.8, "highest_NQR_line_MHz": 8.07}, "Ba2": {"Vzz_1e21_V_per_m2": 1.55, "asymmetry": 0.98, "isotope": "137Ba", "quadrupole_coupling_size_MHz": 8.87, "highest_NQR_line_MHz": 5.09}, "In": {"Vzz_1e21_V_per_m2": -2.21, "asymmetry": 0.93, "isotope": "115In", "quadrupole_coupling_size_MHz": 41.3, "highest_NQR_line_MHz": 6.38}, "I1": {"Vzz_1e21_V_per_m2": 4.06, "asymmetry": 0.92, "Vzz_axis": "towards a neighbouring In", "isotope": "127I", "quadrupole_coupling_size_MHz": 67.5, "highest_NQR_line_MHz": 18.1}, "I2": {"Vzz_1e21_V_per_m2": 13.4, "asymmetry": 0.74, "Vzz_axis": "towards a neighbouring In", "isotope": "127I", "quadrupole_coupling_size_MHz": 223, "highest_NQR_line_MHz": 61.5}, "I3": {"Vzz_1e21_V_per_m2": -9.81, "asymmetry": 0.3, "Vzz_axis": "at 82° to its shortest bond (to In)", "isotope": "127I", "quadrupole_coupling_size_MHz": 163, "highest_NQR_line_MHz": 48.1}}}, "structure": {"cell": {"a": 14.778, "b": 10.177, "c": 8.664, "beta": 90.11}, "sites": [["Ba", "2a", 0, 0, 0], ["Ba", "4h", 0, 0.253, 0.5], ["In", "4i", 0.2804, 0, 0.9862], ["I", "4i", 0.126, 0, 0.3354], ["I", "4i", 0.3699, 0, 0.6455], ["I", "8j", 0.1302, 0.2362, 0.8281]], "relaxed_in": "r²SCAN+rVV10", "starting_structure": "a calculated one from the Alexandria database"}, "ground_state": {"method": "r²SCAN+rVV10", "program": "dft", "energy_above_hull_meV_per_atom": 120, "magnetic_order": "none"}, "notes_on_the_results": {"notes": ["By Löwdin's projections, I1's p orbital along the axis of Vzz holds 1.76 electrons, and the two across it 1.80 each on average; I2's p orbital along the axis of Vzz holds 1.70 electrons, and the two across it 1.83 each on average; I3's p orbital along the axis of Vzz holds 1.85 electrons, and the two across it 1.75 each on average. These counts move charge from anions to cations, so they compare only between sites with like neighbours, and to about 0.03 electron. In our tests an imbalance of under 0.2 electron followed the gradient poorly.", "Where the asymmetry is near 1, Vzz's sign and axis say little."]}, "run_times": {"this_property": ["r²SCAN+rVV10 single point with electric field gradients (13 atoms, 72 k-points): 20 s on 16 vCPUs (Intel Xeon).", "r²SCAN+rVV10 single point (13 atoms, 72 k-points): 35 s on 16 vCPUs (Intel Xeon).", "Together these used 15 vCPU-minutes."]}}